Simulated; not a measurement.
{"film": "Ru", "face": "Ru(0001)", "precursor": "Ru(acac)3", "co_reactants": ["HCOOH"], "abbreviations": {"Hacac": "acetylacetone (enol), C5H8O2", "acac": "acetylacetonate, C5H7O2"}, "about": "A calculated cycle of thermal atomic layer deposition (ALD), in growth on one face of the film itself, so it says nothing of nucleation on another material. Its values are calculated, and use a measurement only where they say so. The precursor and the process may never have been tried, and volatility wasn't calculated. * marks an adsorbed species, (g) a gas and (s) a solid. Formulas show which atoms are joined, and no multiple bonds.", "caveat": "In rev-vdW-DF2's tests of this slab with Cl, CO and an adatom, a finer k-mesh than the energies' moved an energy of adsorption by up to 0.01 eV (0.5%), a wider cell (where the site was the same) by 0.01 eV (0.6%), and more held layers by 0.07 eV (3.3%), where the percentages are of those energies' mean size.", "series": ["Thermal ALD on Ru(0001) with HCOOH, in which the metal's precursor changes", "Thermal ALD on Ru(0001) from Ru(acac)3, in which the co-reactant changes", "Thermal ALD from Ru(acac)3 and HCOOH, in which the film or its face changes"], "conditions": "Ru(acac)3 at 10 Pa for 2 s, then HCOOH at 100 Pa for 10 s, each followed by 5 s in vacuum.", "method": {"slab": "The slab was cut from the crystal at rev-vdW-DF2's lattice (a = 2.711, c = 4.276 Å), and is 6.4 Å thick, with its lowest 50% of atoms held.", "dft": "Plane-wave PAW DFT in our DFT code. Each adsorbed fragment and each step was calculated alone on a slab about 11 to 14 Å wide. Learned potentials proposed poses and paths, and rev-vdW-DF2 gave the structures and the adsorbates' harmonic vibrations. r²SCAN+rVV10, optB88-vdW and RPBE are single points on those. optB88-vdW is close kin to rev-vdW-DF2, so their agreement shows little. RPBE has no dispersion, and can leave a molecule unbound on those structures, which acts as a false barrier to its landing, so its kinetics means little for bulky precursors.", "network": "The steps were listed by rule: the loss of each ligand, the scissions of small fragments, chosen transfers of H and of ligands, and the ways to volatile products. A step outside that list may be faster. A metal complex or silane that any of our cycles doses is taken only in the pose in which it lands, even where a step makes it on the face. Some have a form that is lower by 0.2 to about 2 eV, so such a step can be far too slow. A larger ligand breaks down only by the one or two routes that a rough search with the learned potential PET-MAD found easiest, and takes H in one order. That choice matters: for one Ru precursor, adding other cycles' carbon fragments cut the growth 7 to 600 times, and the precursor's own deposition thousands of times.", "rates": "Harmonic transition-state theory, on the adsorbates' own modes less a saddle's lowest, with those under 50 cm⁻¹ raised to that, and ideal gases with their full entropy. There's no tunnelling, and equivalent paths count once. Diffusion and a molecule's landing in its adsorbed state are assumed to have no barrier. An atom joins or leaves a solid, with no barrier, as a bare adatom. On a flat face a lone one usually lies well above the solid, so the last ligand may leave more easily at a real step or island. A metal atom can also do so with one of the face's O, as at a kink, and in a further run with one halogen. Either can give etching, which may or may not be real. Where DFT's layers of a compound film's own elements, or of Al or Zn, gather into islands, atoms also pass straight between those and the solids, which can speed etching as well as growth, though a step's values are a lone adatom's. Other atoms first have to leave theirs.", "simulation": "Our own mean-field rate equations, with 15 sites a nm² and nothing fitted to measurements, ran from the clean face for up to 100 cycles. Residues can go on building up for thousands, so even a growth that isn't marked as still changing may later fall, or stop. By-products never return, one with a metal, Si or B but no C or H leaves no faster than its vapour pressure in that functional allows (where it isn't also a reactant, and the calculated solids and 100 Pa of O2 can make it up; RPBE's is often many powers of ten above the others', and can give false etching), and the face keeps its structure. In a cycle, residues stay on top and block the face, and a solid that their chemical potentials favour is only noted. The precursor was also run by itself, on the steps that all its cycles on this face share, and once more with its metal's carbides, nitrides, oxides and phosphides free to grow and one atomic layer of the film within reach. Any carbon of its own can also become graphite, with no barrier, in a third such run, and in no other. In those three its own O, and its N except on a nitride, are crowded as its other fragments are. No other solid has a surface of its own, so the model can miss the growth of an oxide that ends a real window. The cycles ended sooner only where they repeated exactly, or were very slow to integrate. Any others are marked as still changing if their deposit varied by over 5% plus 0.005 atoms a nm² in the last 30, unless they swing. A swing's mean can depend on the time steps. Bare foreign adatoms that are under 1e-20 a site name no solid, unless the face also holds islands of them, or bare carbon chains.", "crowding": "A fragment's binding weakens as in DFT's layers of it, or of one with the same two or more atoms other than H, and steeply beyond the densest, which a small cell can make too sharp for a large ligand. Any other, and NH3, is raised by the layer's spreading pressure times its van der Waals footprint, and if it's volatile by at most its binding. Any attraction in DFT's layers is left out, unless single atoms gather into islands. A gas with a calculated vapour pressure counts as volatile above 1e-4 Pa, a sharp switch that can itself start or stop the growth. Only this cycle's own layers lend their curves, so another cycle on this face may crowd the same fragment differently. A molecule that may lie on top of the layer takes almost no room, so one that evaporates slowly can pile up past a layer. A metal complex's saddle is raised as its reactants are, and any other by the mean of its two sides. There are no hydrogen bonds between unlike species, so NH3 and H2O are hindered too much. In 5678 of our rev-vdW-DF2 calculations of a fragment or a saddle in a layer of another, made after this rule was chosen, the mean rise was 0.52 eV, and 0.80 eV by this rule, whose mean error was 0.50 eV (77% of the rises' mean size). 40% of those layers were of O, CO, Cl or F, and 75% on pure metals. A full layer can jam, since a step's products need their whole size in it, which can give a false lack of growth. Growth can be very sensitive to those sizes: making one residue 7% smaller cut one cycle's a hundredfold, and giving fragments that differ only in H their own sizes, in place of one, moved some onsets by over 200 K, in several functionals alike. The model also assumes that H crowds only H, that bare metal atoms crowd only each other, that a co-reactant's own O, N, halogen, Si, B, Al or Zn species crowd only each other (but for O beside a halide or oxide precursor), and that all the rest crowd each other. In DFT's layers those groups do crowd each other. The assumption stands in for a real layer's defects and for reactions on top of it, so the groups' amounts can add up to more than a real face holds. One further run has a single group. Where a layer was calculated in two cells, and its lone fragment binds more strongly in the wider one than in the narrower, that gain is left out, as is any smaller repulsion."}, "checks_against_measurements": ["This model missed our pass mark against published processes (70% of each outcome right, and temperatures within 50 K, better than guessing their median and 75% in order). So did an earlier version, whose cases guided its changes. It ran at its own doses, on flat faces, and is fitted to no case, but wasn't built blind to any. Growth counted, self-limited or not, at any temperature that the paper tried, unless one foreign solid stayed favoured. The figures are rev-vdW-DF2's. Its new cases are too few for a pass. Of 6 processes that grew the metal, it grew it in 3, but all of those are just old cases with one more dose. In 6 that grew an oxide or a nitride, it grew no metal, but nothing else either. For 7 precursors, its temperatures of decomposition were a mean 219 K from the published ones (42% of the absolute temperature; +162 K with its sign), or 120 K (23%; +40 K) if their carbon can become graphite, against 85 K for guessing their median. Many of the published ones are only upper bounds, and one is disputed. On the old cases, which are no test of the changes, it grew the metal in 19 of the 24 that did (RPBE in 4, and rev-vdW-DF2 in 2 if every adsorbate crowds every other), and wrongly in 3 of the 11 that didn't. It was off by 78 K (16%; +58 K) in 18 lowest reported temperatures of growth, against 47 K for guessing, and by 267 K (50%; +255 K) in 8 of decomposition, or 126 K (24%; +37 K) with graphite, against 86 K. Temperatures outside 50 to 650 °C count as those ends, and without graphite 9 of the 15 precursors didn't decompose below 650 °C. Most of the processes that grew the metal burn the ligands of Ru, Rh or Ir, and none confirms the model's growth from a chloride, or of a silicide or an aluminide.", "Against the tabulated enthalpies of 26 whole reactions of 12 precursors (halides, carbonyls and RuO₄), for each molecule of precursor, the mean absolute error was 1.57 eV (47% of the mean size) in rev-vdW-DF2, 1.59 (47%) in r²SCAN+rVV10, 1.94 (57%) in optB88-vdW and 1.76 (52%) in RPBE. Every one was too far uphill in every method, so the methods' spread doesn't show this error. VASP repeated three of them in all but RPBE, and was a further 0.05 to 0.36 eV uphill (2% to 13% of the error). In rev-vdW-DF2, 93 differences between them of over 0.3 eV (5.1 on average) were 15% off, and 95% had the right sign. So rev-vdW-DF2 missed our pass mark (0.5 eV and 15%). For 3 that burn two precursors' ligands, the mean absolute error was 5.53 eV (8.9% of the mean size) in rev-vdW-DF2, 4.46 (7.1%) in r²SCAN+rVV10, 5.67 (9.1%) in optB88-vdW and 4.88 (7.8%) in RPBE. So rev-vdW-DF2 missed our pass mark (the same).", "Against 15 barriers of small molecules on Ru, Rh, Ir and NiAl, derived from measurements (three are those of functionals that match molecular beams, one of them RPBE), the mean absolute error was 0.41 eV (46% of the mean size) in rev-vdW-DF2, 0.50 (55%) in r²SCAN+rVV10, 0.35 (39%) in optB88-vdW and 0.16 (18%) in RPBE. On average rev-vdW-DF2 put the 7 from the gas 0.56 eV (77%) too low, the 5 splittings on the surface 0.29 eV (31%) too low and the 3 recombinations 0.28 eV (22%) too high. In rev-vdW-DF2, 29 differences between them of over 0.2 eV (0.87 on average) were 58% off, and 86% had the right sign. So rev-vdW-DF2 missed our pass mark (0.2 eV and 25%, with differences under 50% off and 85% right in sign). RPBE met it. Trends between faces are barely tested. No measured case had a halogen, a precursor or a large ligand, or was on Mo or a silicide.", "Against 9 binding energies of H, O and small molecules on Ru, Rh and Ir, derived from measurements, the mean absolute error was 0.33 eV (29% of the mean size) in rev-vdW-DF2, 0.49 (43%) in r²SCAN+rVV10, 0.33 (29%) in optB88-vdW and 0.29 (25%) in RPBE. In rev-vdW-DF2, all of them were too strong. RPBE's error is mostly that of NH₃ and two alkanes, which it binds too weakly or not at all. In rev-vdW-DF2, 7 differences between them of over 0.2 eV (0.61 on average) were 25% off, and 100% had the right sign. So rev-vdW-DF2 missed our pass mark (0.2 eV and 25%, with differences under 50% off and 85% right in sign). Trends between faces are barely tested. No measured case had a halogen, a precursor or a large ligand, or was on Mo or a compound."], "this_network": {"fragments": 56, "steps": {"with a saddle": 87, "with no saddle on their lowest proposed path": 2, "with an estimated top": 1}, "layers": 12}, "how_steps_are_given": "Each functional's list is the reaction energy and the barrier (electronic, in eV), and log10 of the rate constant per second at 200, 300 and 400 °C. All are for the bare face, and count from reactants that lie apart, so crowding changes them. A rate is the constant times each reactant's coverage, and a landing's is for one site at its dose's pressure. The bonds and the prefactor are rev-vdW-DF2's, and the prefactor goes with the electronic barrier at 300 °C. The lists of fastest steps rank only scissions, chosen transfers and desorption, and not additions or most other reverse steps, which may be faster.", "cycle": {"simulation": "rev-vdW-DF2's at 400 °C", "outcome": "self-limited growth", "its last cycle's balance for each Ru atom, to two figures, without traces but with side reactions, which an endless supply of gas can make huge": "Ru(acac)3(g) + 6.1e+06 HCOOH(g) → Ru(s) + 5.8e+06 CO2(g) + 270000 CO(g) + 5.8e+06 H2(g) + 270000 H2O(g)", "route": "One closed route along that cycle's net flows, for one unit of Ru. Others run beside it, so its net reaction needn't be the balance.", "net": {"reaction": "Ru(acac)3(g) + 9 HCOOH(g) → Ru(s) + 24 CO(g) + 39/2 H2(g)", "electronic energy, and free energy at 200, 300 and 400 °C with each gas at 1 bar, in eV": {"rev-vdW-DF2": [31.27, 3.59, -1.07, -5.76], "r²SCAN+rVV10": [34.49, 6.82, 2.16, -2.53], "optB88-vdW": [29.59, 1.92, -2.74, -7.43], "RPBE": [26.05, -1.62, -6.29, -10.97]}, "agreement": "The functionals disagree on the sign at 300 °C, where they differ by up to 8.45 eV, or 276% of its mean size.", "by_other_methods": {"about": "Enthalpy at 298 K, partly from measurement. The gases and the solid's free atoms are in each method, in Gaussians, with rev-vdW-DF2's vibrations. The atoms condense by their elements' measured enthalpies of sublimation (CRC Handbook, 2000), and a compound forms from its elements in rev-vdW-DF2. It has no spin–orbit coupling, whose lowering of a heavy atom would put deposition further downhill. No rate or simulation uses it. Against the tabulated enthalpies of 12 reductions of gaseous halides and oxides by H₂, the mean absolute error was 0.46 eV (20% of the mean size) in ωB97M-V, 0.55 (23%) in ωB97M(2) and 0.35 (15%) in CCSD(T). So ωB97M-V missed our pass mark (0.5 eV and 15%). On the 26 reactions by which the slabs' methods were checked, the mean absolute error was 0.72 eV (21% of the mean size) in ωB97M-V, 0.85 (25%) in ωB97M(2) and 0.32 (9.4%) in CCSD(T). On the 3 that burn ligands, the mean absolute error was 1.68 eV (2.7% of the mean size) in ωB97M-V, 1.68 (2.7%) in ωB97M(2) and 0.32 (2.1%) in CCSD(T) (on the 1 that gave a value). No scored case had Rh or Ir.", "enthalpy_at_25_°C_eV": {"ωB97M-V": 19.95, "ωB97M(2)": 19.39}}}, "doses": [{"dose": "Ru(acac)3", "sum": "Ru(acac)3(g) + 3/2 O* → Ru(s) + 15/2 CO(g) + 21/2 H2(g) + 15/2 C*", "steps": [{"step": "Ru(acac)3(g) → Ru(acac)3*", "rev-vdW-DF2": [-3.3, 0.0, 3.6, 3.6, 3.5], "r²SCAN+rVV10": [-3.88, 0.0, 3.6, 3.6, 3.5], "optB88-vdW": [-3.23, 0.0, 3.6, 3.6, 3.5], "RPBE": [1.01, 1.01, -16.8, -15.0, -13.7]}, {"step": "Ru(acac)3* → Ru(CH3C(O)CHC(CH2)O)(acac)2* + H*", "rev-vdW-DF2": [-1.77, 0.24, 11.6, 11.9, 12.0], "r²SCAN+rVV10": [-2.25, 0.13, 12.8, 12.8, 12.8], "optB88-vdW": [-1.5, 0.34, 10.5, 10.9, 11.3], "RPBE": [-0.39, 0.28, 11.2, 11.5, 11.7], "bonds_at_the_saddle": "C–H 1.42 Å", "log10_prefactor": 14.0}, {"step": "Ru(CH3C(O)CHC(CH2)O)(acac)2* → Ru(acac)2* + CH3C(O)CHC(CH2)O*", "rev-vdW-DF2": [-0.54, 0.59, 7.0, 8.1, 8.9], "r²SCAN+rVV10": [-0.44, 0.82, 4.5, 6.1, 7.2], "optB88-vdW": [-0.43, 0.57, 7.3, 8.3, 9.1], "RPBE": [-0.67, 0.37, 9.4, 10.1, 10.6], "bonds_at_the_saddle": "Ru–O 2.77 Å", "log10_prefactor": 13.3}, {"step": "Ru(acac)2* → Ru(CH3C(O)CHC(CH2)O)(acac)* + H*", "rev-vdW-DF2": [-0.67, 0.23, 11.9, 12.1, 12.3], "r²SCAN+rVV10": [-0.81, 0.16, 12.7, 12.8, 12.9], "optB88-vdW": [-0.61, 0.32, 11.0, 11.3, 11.6], "RPBE": [-0.55, 0.34, 10.7, 11.1, 11.4], "bonds_at_the_saddle": "C–H 1.40 Å", "log10_prefactor": 14.1}, {"step": "Ru(CH3C(O)CHC(CH2)O)(acac)* → Ru(acac)* + CH3C(O)CHC(CH2)O*", "note": "Its top is the highest of several saddles.", "rev-vdW-DF2": [0.34, 1.27, 0.2, 2.5, 4.1], "r²SCAN+rVV10": [0.42, 1.4, -1.2, 1.3, 3.1], "optB88-vdW": [0.26, 1.33, -0.4, 2.0, 3.7], "RPBE": [-0.86, 1.04, 2.6, 4.5, 5.8], "bonds_at_the_saddle": "Ru–O 2.94 Å", "log10_prefactor": 13.6}, {"step": "Ru(acac)* → Ru(CH3C(O)CHC(CH2)O)* + H*", "rev-vdW-DF2": [-0.72, 0.23, 10.7, 10.9, 11.0], "r²SCAN+rVV10": [-0.91, 0.08, 12.4, 12.2, 12.1], "optB88-vdW": [-0.56, 0.43, 8.6, 9.2, 9.5], "RPBE": [0.11, 1.06, 1.9, 3.6, 4.8], "bonds_at_the_saddle": "C–H 1.39 Å", "log10_prefactor": 12.9}, {"step": "Ru(CH3C(O)CHC(CH2)O)* → Ru* + CH3C(O)CHC(CH2)O*", "rev-vdW-DF2": [-0.05, 0.51, 7.1, 8.0, 8.7], "r²SCAN+rVV10": [-0.1, 0.51, 7.1, 8.0, 8.7], "optB88-vdW": [0.04, 0.51, 7.1, 8.0, 8.7], "RPBE": [0.18, 0.55, 6.7, 7.7, 8.4], "bonds_at_the_saddle": "Ru–O 2.33 Å", "log10_prefactor": 12.5}, {"step": "CH3C(O)CHC(CH2)O* → CH2C(O)CHC(CH2)O* + H*", "times": "3", "rev-vdW-DF2": [-0.6, 0.17, 11.9, 12.1, 12.2], "r²SCAN+rVV10": [-0.65, 0.18, 11.8, 12.0, 12.1], "optB88-vdW": [-0.53, 0.25, 11.0, 11.3, 11.5], "RPBE": [-0.47, 0.27, 10.9, 11.2, 11.4], "bonds_at_the_saddle": "C–H 1.44 Å", "log10_prefactor": 13.5}, {"step": "CH2C(O)CHC(CH2)O* → CH2C(O)CHC(CH)O* + H*", "times": "3", "rev-vdW-DF2": [0.43, 0.96, 4.6, 6.2, 7.2], "r²SCAN+rVV10": [0.42, 0.98, 4.4, 6.0, 7.1], "optB88-vdW": [0.56, 1.09, 3.3, 5.0, 6.3], "RPBE": [0.59, 1.13, 2.9, 4.7, 6.0], "bonds_at_the_saddle": "C–H 1.65 Å", "log10_prefactor": 14.6}, {"step": "CH2C(O)CHC(CH)O* → CH2C(O)CHC(C)O* + H*", "times": "3", "rev-vdW-DF2": [-0.2, 0.45, 9.4, 10.1, 10.6], "r²SCAN+rVV10": [-0.29, 0.41, 9.9, 10.5, 10.9], "optB88-vdW": [-0.16, 0.5, 8.9, 9.7, 10.2], "RPBE": [-0.2, 0.45, 9.4, 10.1, 10.5], "bonds_at_the_saddle": "C–H 1.62 Å", "log10_prefactor": 14.0}, {"step": "CH2C(O)CHC(C)O* → CH2C(CH)O* + CCO*", "times": "3", "rev-vdW-DF2": [0.13, 0.92, 5.1, 6.7, 7.9], "r²SCAN+rVV10": [0.21, 1.06, 3.6, 5.5, 6.9], "optB88-vdW": [0.12, 0.91, 5.2, 6.8, 8.0], "RPBE": [-0.25, 0.66, 7.9, 9.1, 9.9], "bonds_at_the_saddle": "C–C 1.93 Å", "log10_prefactor": 14.9}, {"step": "CH2C(CH)O* → CH2C(C)O* + H*", "times": "3", "rev-vdW-DF2": [-0.27, 0.37, 10.2, 10.7, 11.1], "r²SCAN+rVV10": [-0.33, 0.36, 10.3, 10.8, 11.2], "optB88-vdW": [-0.23, 0.41, 9.7, 10.3, 10.8], "RPBE": [-0.22, 0.41, 9.7, 10.3, 10.8], "bonds_at_the_saddle": "C–H 1.61 Å", "log10_prefactor": 14.0}, {"step": "CH2C(C)O* → CCO* + CH2*", "times": "3", "rev-vdW-DF2": [-0.27, 0.54, 8.8, 9.7, 10.3], "r²SCAN+rVV10": [-0.24, 0.63, 7.9, 9.0, 9.7], "optB88-vdW": [-0.24, 0.61, 8.1, 9.1, 9.8], "RPBE": [-0.49, 0.41, 10.3, 10.9, 11.3], "bonds_at_the_saddle": "C–C 1.91 Å", "log10_prefactor": 14.5}, {"step": "CH2* → CH* + H*", "times": "3", "rev-vdW-DF2": [-0.59, 0.07, 12.9, 12.9, 13.0], "r²SCAN+rVV10": [-0.65, 0.06, 13.0, 13.0, 13.0], "optB88-vdW": [-0.57, 0.08, 12.7, 12.8, 12.8], "RPBE": [-0.55, 0.07, 12.8, 12.9, 12.9], "bonds_at_the_saddle": "C–H 1.50 Å", "log10_prefactor": 13.5}, {"step": "2 CH* → C2H2*", "times": "3/2", "rev-vdW-DF2": [0.42, 1.22, -0.2, 2.1, 3.7], "r²SCAN+rVV10": [0.53, 1.34, -1.6, 1.0, 2.7], "optB88-vdW": [0.45, 1.23, -0.4, 2.0, 3.6], "RPBE": [0.38, 1.17, 0.3, 2.5, 4.1], "bonds_at_the_saddle": "C–C 2.09 Å", "log10_prefactor": 12.8}, {"step": "C2H2* → CHC* + H*", "times": "3/2", "rev-vdW-DF2": [-0.07, 0.68, 7.3, 8.3, 9.1], "r²SCAN+rVV10": [-0.15, 0.65, 7.6, 8.6, 9.4], "optB88-vdW": [-0.02, 0.73, 6.7, 7.9, 8.8], "RPBE": [-0.01, 0.74, 6.6, 7.8, 8.7], "bonds_at_the_saddle": "C–H 1.59 Å", "log10_prefactor": 14.3}, {"step": "CHC* → C2* + H*", "times": "3/2", "rev-vdW-DF2": [0.48, 1.31, 0.7, 2.9, 4.5], "r²SCAN+rVV10": [0.42, 1.31, 0.7, 2.9, 4.5], "optB88-vdW": [0.52, 1.35, 0.3, 2.6, 4.2], "RPBE": [0.55, 1.37, 0.0, 2.4, 4.0], "bonds_at_the_saddle": "C–H 1.60 Å", "log10_prefactor": 14.4}, {"step": "C2* + O* → CCO*", "times": "3/2", "rev-vdW-DF2": [0.15, 2.1, -9.1, -5.2, -2.5], "r²SCAN+rVV10": [0.38, 2.34, -11.6, -7.3, -4.2], "optB88-vdW": [0.06, 2.11, -9.2, -5.3, -2.5], "RPBE": [-0.3, 2.02, -8.3, -4.5, -1.9], "bonds_at_the_saddle": "C–O 1.78 Å", "log10_prefactor": 13.3}, {"step": "CCO* → CO* + C*", "times": "15/2", "rev-vdW-DF2": [-0.63, 0.38, 9.0, 9.6, 10.0], "r²SCAN+rVV10": [-0.81, 0.31, 9.7, 10.2, 10.6], "optB88-vdW": [-0.62, 0.43, 8.4, 9.2, 9.7], "RPBE": [-0.59, 0.44, 8.4, 9.1, 9.6], "bonds_at_the_saddle": "C–C 1.76 Å", "log10_prefactor": 13.0}, {"step": "CO* → CO(g)", "times": "15/2", "rev-vdW-DF2": [2.03, 2.03, -5.3, -1.7, 0.8], "r²SCAN+rVV10": [2.22, 2.22, -7.3, -3.4, -0.6], "optB88-vdW": [1.99, 1.99, -4.8, -1.3, 1.1], "RPBE": [1.65, 1.65, -1.2, 1.7, 3.7], "log10_prefactor": 16.2}, {"step": "2 H* → H2*, with no saddle by assumption", "times": "21/2", "note": "Many starts of H2* fell apart as they relaxed on the learned potential PET-MAD, so the simulation lets it split and rejoin with no saddle, beside any path that has one. DFT didn't test that.", "reaction_energy_eV": {"rev-vdW-DF2": 0.71, "r²SCAN+rVV10": 0.77, "optB88-vdW": 0.67, "RPBE": 0.66}}, {"step": "H2* → H2(g)", "times": "21/2", "rev-vdW-DF2": [0.52, 0.52, 9.1, 9.9, 10.5], "r²SCAN+rVV10": [0.69, 0.69, 7.3, 8.5, 9.3], "optB88-vdW": [0.44, 0.44, 9.9, 10.6, 11.1], "RPBE": [0.28, 0.28, 11.6, 12.0, 12.3], "log10_prefactor": 14.5}, {"step": "Ru* → Ru(s)", "reaction_energy_eV": {"rev-vdW-DF2": -1.34, "r²SCAN+rVV10": -1.37, "optB88-vdW": -1.26, "RPBE": -1.24}}]}, {"dose": "HCOOH", "sum": "9 HCOOH(g) + 15/2 C* → 33/2 CO(g) + 9 H2(g) + 3/2 O*", "steps": [{"step": "HCOOH(g) → HCOOH*", "times": "9", "rev-vdW-DF2": [-0.84, 0.0, 5.1, 5.0, 5.0], "r²SCAN+rVV10": [-1.02, 0.0, 5.1, 5.0, 5.0], "optB88-vdW": [-0.86, 0.0, 5.1, 5.0, 5.0], "RPBE": [-0.19, 0.0, 3.1, 2.9, 2.8]}, {"step": "HCOOH* → COOH* + H*", "times": "9", "rev-vdW-DF2": [-0.73, 0.22, 10.9, 11.1, 11.2], "r²SCAN+rVV10": [-0.86, 0.06, 12.6, 12.6, 12.5], "optB88-vdW": [-0.64, 0.34, 9.6, 10.1, 10.4], "RPBE": [-0.55, 0.55, 7.4, 8.3, 8.8], "bonds_at_the_saddle": "C–H 1.35 Å", "log10_prefactor": 13.1}, {"step": "COOH* → CO* + OH*", "times": "9", "rev-vdW-DF2": [-0.81, 0.45, 9.2, 10.0, 10.6], "r²SCAN+rVV10": [-0.89, 0.49, 8.8, 9.7, 10.3], "optB88-vdW": [-0.85, 0.4, 9.7, 10.4, 10.9], "RPBE": [-0.79, 0.43, 9.4, 10.2, 10.7], "bonds_at_the_saddle": "C–O 1.69 Å", "log10_prefactor": 14.0}, {"step": "OH* + C* → COH*", "times": "15/2", "rev-vdW-DF2": [0.27, 1.41, -2.0, 0.6, 2.5], "r²SCAN+rVV10": [0.45, 1.58, -3.8, -0.8, 1.2], "optB88-vdW": [0.27, 1.4, -1.9, 0.7, 2.5], "RPBE": [0.01, 1.25, -0.2, 2.1, 3.7], "bonds_at_the_saddle": "C–O 2.02 Å", "log10_prefactor": 13.0}, {"step": "COH* → CO* + H*", "times": "15/2", "rev-vdW-DF2": [-0.74, 1.0, 3.8, 5.4, 6.5], "r²SCAN+rVV10": [-0.82, 1.03, 3.5, 5.1, 6.2], "optB88-vdW": [-0.79, 1.05, 3.3, 4.9, 6.1], "RPBE": [-0.88, 1.12, 2.5, 4.3, 5.5], "bonds_at_the_saddle": "O–H 1.31 Å", "log10_prefactor": 14.2}, {"step": "CO* → CO(g)", "times": "33/2", "values": "as above"}, {"step": "OH* → H* + O*", "times": "3/2", "rev-vdW-DF2": [-0.73, 0.91, 4.6, 6.1, 7.1], "r²SCAN+rVV10": [-0.81, 0.96, 4.0, 5.6, 6.7], "optB88-vdW": [-0.7, 0.94, 4.3, 5.8, 6.8], "RPBE": [-0.67, 0.95, 4.2, 5.7, 6.8], "bonds_at_the_saddle": "O–H 1.33 Å", "log10_prefactor": 14.1}, {"step": "2 H* → H2*", "times": "9", "rev-vdW-DF2": [0.71, 0.75, 5.9, 7.5, 8.5], "r²SCAN+rVV10": [0.77, 0.79, 5.4, 7.0, 8.2], "optB88-vdW": [0.67, 0.72, 6.4, 7.9, 8.9], "RPBE": [0.66, 0.7, 6.5, 7.9, 9.0], "bonds_at_the_saddle": "H–H 1.18 Å", "log10_prefactor": 14.1}, {"step": "H2* → H2(g)", "times": "9", "values": "as above"}]}]}, "competing_reactions": {"fastest_steps_of_each_reactant_and_ligand": {"Ru(acac)3*": [{"step": "Ru(acac)3* → Ru(CH3C(O)CHC(CH2)O)(acac)2* + H*", "values": "as above"}, {"step": "Ru(acac)3* → Ru(acac)2* + acac*", "note": "Its top is the highest of several saddles.", "rev-vdW-DF2": [-1.77, 0.41, 8.1, 8.9, 9.5], "r²SCAN+rVV10": [-1.97, 0.45, 7.7, 8.6, 9.2], "optB88-vdW": [-1.48, 0.37, 8.5, 9.3, 9.8], "RPBE": [-0.64, 0.32, 9.1, 9.8, 10.2], "bonds_at_the_saddle": "Ru–O 2.08 Å", "log10_prefactor": 12.5}, {"step": "Ru(acac)3* + H* → Ru(acac)2* + Hacac*", "note": "Its top isn't a converged saddle, but is held where a learned potential's was.", "rev-vdW-DF2": [-1.18, 1.11, 1.6, 3.7, 5.1], "r²SCAN+rVV10": [-1.3, 1.11, 1.7, 3.7, 5.2], "optB88-vdW": [-0.93, 1.08, 1.9, 3.9, 5.3], "RPBE": [-0.16, 0.96, 3.2, 5.0, 6.3], "log10_prefactor": 13.4}, {"step": "Ru(acac)3* → Ru(acac)3(g)", "rev-vdW-DF2": [3.3, 3.3, -12.5, -6.3, -1.9], "r²SCAN+rVV10": [3.88, 3.88, -18.7, -11.4, -6.3], "optB88-vdW": [3.23, 3.23, -11.8, -5.7, -1.4], "RPBE": [-1.01, 0.0, 13.0, 13.1, 13.1], "log10_prefactor": 22.7}], "HCOOH*": [{"step": "acac* + HCOOH* → Hacac* + HCOO*", "rev-vdW-DF2": [-0.49, 0.04, 13.0, 13.1, 13.0], "r²SCAN+rVV10": [-0.56, 0.0, 13.0, 13.1, 13.1], "optB88-vdW": [-0.51, 0.1, 12.7, 12.6, 12.6], "RPBE": [-0.38, 0.43, 9.2, 9.7, 10.1], "bonds_at_the_saddle": "O–H 1.15 Å, O–H 1.32 Å", "log10_prefactor": 13.4}, {"step": "HCOOH* → HCOO* + H*", "rev-vdW-DF2": [-1.07, 0.31, 11.7, 12.0, 12.2], "r²SCAN+rVV10": [-1.23, 0.32, 11.6, 11.9, 12.1], "optB88-vdW": [-1.06, 0.33, 11.6, 11.9, 12.1], "RPBE": [-0.86, 0.39, 10.9, 11.4, 11.7], "bonds_at_the_saddle": "O–H 1.45 Å", "log10_prefactor": 14.7}, {"step": "HCOOH* → COOH* + H*", "values": "as above"}, {"step": "HCOOH* → HCOOH(g)", "rev-vdW-DF2": [0.84, 0.84, 8.0, 9.4, 10.4], "r²SCAN+rVV10": [1.02, 1.02, 6.1, 7.8, 9.0], "optB88-vdW": [0.86, 0.86, 7.7, 9.2, 10.2], "RPBE": [0.19, 0.19, 13.0, 13.1, 13.1], "log10_prefactor": 16.8}], "acac*": [{"step": "acac* + HCOOH* → Hacac* + HCOO*", "values": "as above"}, {"step": "acac* → CH3C(O)CHC(CH2)O* + H*", "rev-vdW-DF2": [-0.54, 0.24, 12.0, 12.2, 12.4], "r²SCAN+rVV10": [-0.72, 0.12, 13.0, 13.1, 13.1], "optB88-vdW": [-0.45, 0.34, 11.0, 11.4, 11.7], "RPBE": [-0.41, 0.34, 11.0, 11.4, 11.7], "bonds_at_the_saddle": "C–H 1.43 Å", "log10_prefactor": 14.4}]}, "the_precursor_alone": {"about": "One dose and purge of the precursor on the clean face at 400 °C, in rev-vdW-DF2's simulation.", "gases_given_off_less_taken_up_per_nm2": {"H2(g)": 8.9, "CO(g)": 5.1, "Ru(acac)3(g)": -0.85}, "left_on_each_nm2": {"C2*": 2.9, "C*": 1.8}, "one_of_its_routes": "Ru(acac)3(g) → Ru(s) + 6 CO(g) + 21/2 H2(g) + 3 C2* + 3 C*", "steps": [{"step": "Ru(acac)3(g) → Ru(acac)3*", "values": "as above"}, {"step": "Ru(acac)3* → Ru(CH3C(O)CHC(CH2)O)(acac)2* + H*", "values": "as above"}, {"step": "Ru(CH3C(O)CHC(CH2)O)(acac)2* → Ru(acac)2* + CH3C(O)CHC(CH2)O*", "values": "as above"}, {"step": "Ru(acac)2* → Ru(CH3C(O)CHC(CH2)O)(acac)* + H*", "values": "as above"}, {"step": "Ru(CH3C(O)CHC(CH2)O)(acac)* → Ru(acac)* + CH3C(O)CHC(CH2)O*", "values": "as above"}, {"step": "Ru(acac)* → Ru(CH3C(O)CHC(CH2)O)* + H*", "values": "as above"}, {"step": "Ru(CH3C(O)CHC(CH2)O)* → Ru* + CH3C(O)CHC(CH2)O*", "values": "as above"}, {"step": "CH3C(O)CHC(CH2)O* → CH2C(O)CHC(CH2)O* + H*", "times": "3", "values": "as above"}, {"step": "CH2C(O)CHC(CH2)O* → CH2C(O)CHC(CH)O* + H*", "times": "3", "values": "as above"}, {"step": "CH2C(O)CHC(CH)O* → CH2C(O)CHC(C)O* + H*", "times": "3", "values": "as above"}, {"step": "CH2C(O)CHC(C)O* → CH2C(CH)O* + CCO*", "times": "3", "values": "as above"}, {"step": "CH2C(CH)O* → CH2C(C)O* + H*", "times": "3", "values": "as above"}, {"step": "CH2C(C)O* → CCO* + CH2*", "times": "3", "values": "as above"}, {"step": "CCO* → CO* + C*", "times": "6", "values": "as above"}, {"step": "CO* → CO(g)", "times": "6", "values": "as above"}, {"step": "CH2* → CH* + H*", "times": "3", "values": "as above"}, {"step": "CH* + C* → CHC*", "times": "3", "rev-vdW-DF2": [0.3, 1.35, -1.4, 1.1, 2.9], "r²SCAN+rVV10": [0.41, 1.48, -2.8, 0.0, 1.9], "optB88-vdW": [0.32, 1.36, -1.5, 1.1, 2.8], "RPBE": [0.26, 1.31, -0.9, 1.5, 3.2], "bonds_at_the_saddle": "C–C 2.12 Å", "log10_prefactor": 13.0}, {"step": "CHC* → C2* + H*", "times": "3", "values": "as above"}, {"step": "2 H* → H2*, with no saddle by assumption", "times": "21/2", "values": "as above"}, {"step": "H2* → H2(g)", "times": "21/2", "values": "as above"}, {"step": "Ru* → Ru(s)", "values": "as above"}]}, "by_thermodynamics": {"about": "Each reactant's most favourable overall reaction by itself or with the film, whatever its rate, among the calculated solids and this network's gases, by rev-vdW-DF2's free energy at 300 °C.", "Ru(acac)3": {"reaction": "Ru(acac)3(g) → Ru(s) + 27/4 C(s) + 3 CO2(g) + 21/4 CH4(g)", "electronic energy, and free energy at 200, 300 and 400 °C with each gas at 1 bar, in eV": {"rev-vdW-DF2": [-4.47, -9.47, -10.4, -11.32], "r²SCAN+rVV10": [-4.12, -9.11, -10.05, -10.97], "optB88-vdW": [-4.3, -9.3, -10.24, -11.15], "RPBE": [-5.27, -10.27, -11.2, -12.12]}, "agreement": "The functionals agree on the sign at 300 °C, where they differ by up to 1.15 eV, or 11% of its mean size."}, "HCOOH": {"reaction": "HCOOH(g) → 3/4 CO2(g) + 1/4 CH4(g) + 1/2 H2O(g)", "electronic energy, and free energy at 200, 300 and 400 °C with each gas at 1 bar, in eV": {"rev-vdW-DF2": [-0.48, -0.78, -0.84, -0.9], "r²SCAN+rVV10": [-0.51, -0.81, -0.87, -0.93], "optB88-vdW": [-0.5, -0.8, -0.86, -0.92], "RPBE": [-0.62, -0.92, -0.98, -1.04]}, "agreement": "The functionals agree on the sign at 300 °C, where they differ by up to 0.14 eV, or 16% of its mean size."}}, "decomposition_in_the_gas": {"method": "Single points in Gaussian bases in our DFT code, on PBE0-D3(BJ) structures, for the single steps that a search with the learned potential OrbMol-v2 found likeliest. Saddles have transition-state theory's rates, and bonds that break without one a ceiling, from rejoining at every collision. The rates are for 10 Pa of the vapour in 100 Pa of N2, and are forward ones alone, so less is lost where the products rejoin. Surfaces, chains and routes of several steps aren't counted, and can be far faster. Against 5 measured rates of silanes' and aluminium alkyls' eliminations at high pressure, the rates were off by a mean factor of 18.1 in ωB97M-V, 19.8 in PBE0-D3(BJ) and 86.0 in r²SCAN-D4. As free-energy barriers, in ωB97M-V, 8 differences between them of over 0.2 eV (0.68 on average) were 29% off, and 100% had the right sign. So ωB97M-V missed our pass mark (tenfold, with differences under 50% off and 85% right in sign). No transition metal's rate was checked, nor the slowing at low pressure. These rates aren't in the simulation.", "Ru(acac)3": {"fastest_at_400_°C": "Ru(acac)3 → Ru(CH3C(O)CHCO)(acac)2 + CH3", "log10 of a ceiling on the calculated channels' forward rate per second at 200, 300 and 400 °C": {"ωB97M-V": [-11.2, -6.0, -2.2], "PBE0-D3(BJ)": [-10.8, -5.5, -1.7], "r²SCAN-D4": [-7.6, -3.1, 0.1], "ωB97M(2)": [-9.3, -4.5, -1.1]}}, "HCOOH": {"fastest_at_400_°C": "HCOOH → H2O + CO", "log10 of the calculated channels' forward rate per second at 200, 300 and 400 °C": {"ωB97M-V": [-18.4, -13.1, -9.4], "PBE0-D3(BJ)": [-18.0, -12.8, -9.1], "r²SCAN-D4": [-16.7, -11.7, -8.2], "ωB97M(2)": [-18.3, -13.0, -9.3], "CCSD(T)": [-18.4, -13.1, -9.3]}}}}, "simulated_growth": {"about": "Simulated every 25 °C. Growth is the metal's atoms a nm² in the last cycle, and counts from 0.15. It's unlimited, as in chemical vapour deposition, if it's over 30 or if a dose of the precursor by itself still deposits over a quarter as much after 200 to 1,900 s of it, on the shared steps, which lack any traps or routes that this cycle's add. That deposit may then still be changing, by tenfold or more. What one reactant deposits otherwise is named at about that share, and etching is a net loss of the metal. Such rates assume an endless supply of gas. Self-limited growth needn't be saturated, since the cycle may clear the residues that stop a reactant by itself. A window is where growth is self-limited, the metal's share of the deposit is within 9 at.% of the film's, the precursor doesn't go on depositing with its residues, and no foreign solid is named. One is named only if it's favoured at the end of every dose (in unlimited growth, of the precursor's), among the elements and the incomplete set of compounds, nearly all binary, that were calculated. The face also has to hold over one atom a nm² of each of its foreign elements, even if only in whole ligands, so a solid may be favoured within a window too. Of several, the one that gains most for each of its atoms is named, though another may be more stable. Wherever growth passed those tests as self-limited, up to five cycles were also run with the precursor's dose 100 times as long, and likewise with that of any co-reactant with Al or Zn. The precursor's part of a deposit is its metal, and that co-reactant's is all the rest. Unless that part was then under 4.5 atoms a nm², or under 7.5 times the usual growth, whole runs followed with the dose 10 and 100 times as long, and one that swings gives its mean. A rise from one length to the next is steep if each usual dose's length adds over 0.15 atoms a nm², and over a quarter of the usual growth. Growth doesn't count as self-limited where that part passes 45 atoms a nm² (80 for the precursor on a metal, with a co-reactant of Si or B, or with one of Al or Zn where the precursor alone deposits under 0.15) with or after a steep rise, even if it then levels off. Where the hundredfold dose gave under 45, but over 13.5 and over 22.5 times the usual growth, a dose 1,000 times as long was run too, which counts only if its own rise is steep. All those runs start from the clean face, which a longer dose can poison sooner, so a rise can be missed. The amounts are given up to 400 °C, and not for the further runs. All four functionals put every checked deposition from a halide, a carbonyl or RuO4 too far uphill, by about half of its enthalpy's mean size, so a lack of growth, or etching, may be false even where they agree.", "doubt": "The precursor's carbon has no sink in the model's main runs, so any that stays shuts the face, and limits the growth by assumption. A lack of deposition by the precursor alone, or a window's upper end, is therefore no sign that it's stable. In the other limit, if its carbon can also become graphite with no barrier, which may be too easy, the precursor alone first goes on depositing at 175 °C in rev-vdW-DF2. Only bare C atoms and chains become graphite, so any other fragments can jam the face, and delay that by over 100 K. Whether rev-vdW-DF2 has a window rests on which adsorbates are assumed to crowd each other.", "rev-vdW-DF2": {"outcomes": {"50 to 250 °C": "no growth of Ru, with solid C favoured", "275 to 350 °C": "self-limited growth, with solid C favoured", "375 to 650 °C": "self-limited growth"}, "°C": [100, 150, 200, 250, 300, 350, 400], "Ru in a cycle": [0, 0, 0.0076, 0.093, 0.54, 1.0, 0.89], "Ru from the precursor alone, with no sink for its carbon": [0, 0, 0, 0, 0, 0, 0], "Ru from the precursor alone, if its residues can form solids, and its carbon graphite, with no barrier": [0, 0.025, 0.96, 15, 150, 1100, 6000], "C left in broken ligands by its first dose": [9.2, 10, 16, 13, 11, 9.0, 7.7], "at_250_°C_where_the_cycles_give_no_growth": {"left_on_each_nm2": {"O*": 7.4, "CH*": 3.1, "CHC*": 2.7, "CCO*": 1.2}, "most_limiting_step": "CO* → CO(g), in the dose and purge of HCOOH. Its barrier on the bare face is 2.03 eV. Made ten times faster both ways, it raises the growth a few cycles later from 0.093 to 0.27, the most of 34 tried that pile up no residue. Over the last 20 of 200 more cycles the mean growth is 0.27 with that haste, and 0.093 without."}}, "r²SCAN+rVV10": {"outcomes": {"50 to 250 °C": "no growth of Ru, with solid C favoured", "275 to 375 °C": "self-limited growth, with solid C favoured", "400 to 650 °C": "self-limited growth"}, "°C": [100, 150, 200, 250, 300, 350, 400], "Ru in a cycle": [0, 0, 0, 0.045, 0.29, 1.1, 1.2], "Ru from the precursor alone, with no sink for its carbon": [0, 0.0057, 0, 0, 0, 0, 0], "Ru from the precursor alone, if its residues can form solids, and its carbon graphite, with no barrier": [0, 0.0072, 0.12, 2.3, 28, 240, 1400], "C left in broken ligands by its first dose": [9.2, 9.1, 10, 15, 12, 12, 11], "at_250_°C_where_the_cycles_give_no_growth": {"left_on_each_nm2": {"O*": 10, "CH*": 4.7, "CHC*": 2.5, "CCO*": 1.5}, "most_limiting_step": "C2* + O* → CCO*, in the dose and purge of Ru(acac)3. Its barrier on the bare face is 2.34 eV. Made ten times faster both ways, it raises the growth a few cycles later from 0.045 to 0.12, the most of 29 tried that pile up no residue. Over the last 20 of 200 more cycles the mean growth is 0.12 with that haste, and 0.045 without."}}, "optB88-vdW": {"outcomes": {"50 to 250 °C": "no growth of Ru, with solid C favoured", "275 to 325 °C": "self-limited growth, with solid C favoured", "350 to 650 °C": "self-limited growth"}, "°C": [100, 150, 200, 250, 300, 350, 400], "Ru in a cycle": [0, 0, 0.012, 0.12, 0.6, 0.89, 0.81], "Ru from the precursor alone, with no sink for its carbon": [0, 0.013, 0, 0, 0, 0, 0], "Ru from the precursor alone, if its residues can form solids, and its carbon graphite, with no barrier": [0, 0.043, 1.3, 14, 160, 1000, 5100], "C left in broken ligands by its first dose": [9.1, 9.3, 13, 11, 9.2, 8.0, 7.0], "at_250_°C_where_the_cycles_give_no_growth": {"left_on_each_nm2": {"O*": 7.4, "CHC*": 2.1, "CH*": 1.8, "CCO*": 0.86}, "most_limiting_step": "CO* → CO(g), in the dose and purge of HCOOH. Its barrier on the bare face is 1.99 eV. Made ten times faster both ways, it raises the growth a few cycles later from 0.12 to 0.28, the most of 36 tried that pile up no residue. Over the last 20 of 200 more cycles the mean growth is 0.28 with that haste, and 0.12 without."}}, "RPBE": {"outcomes": {"50 to 650 °C": "no growth of Ru"}, "°C": [100, 150, 200, 250, 300, 350, 400], "Ru in a cycle": [0, 0, 0, 0, 0, 0, 0], "Ru from the precursor alone, with no sink for its carbon": [0, 0, 0, 0, 0, 0, 0], "Ru from the precursor alone, if its residues can form solids, and its carbon graphite, with no barrier": [0, 0, 0, 0, 0, 0, 0], "C left in broken ligands by its first dose": [0, 0, 0, 0, 0, 0, 0], "at_400_°C_where_the_cycles_give_no_growth": {"left_on_each_nm2": {"O*": 6.8}}}, "rev-vdW-DF2, if every adsorbate crowds every other": {"50 to 200 °C": "no growth of Ru, with solid C favoured", "225 to 650 °C": "no growth of Ru"}}, "one_simulated_cycle": {"about": "Cycle 3 of rev-vdW-DF2's simulation at 400 °C, on each nm². Only the largest amounts are given.", "doses": [{"dose": "Ru(acac)3", "gases_given_off_less_taken_up": {"H2(g)": 9.3, "CO(g)": 7.1, "Ru(acac)3(g)": -0.89}, "left_after_its_purge": {"C*": 2.7, "C2*": 1.8, "O*": 1.7}}, {"dose": "HCOOH", "gases_given_off_less_taken_up": {"HCOOH(g)": -5400000, "H2(g)": 5200000, "CO2(g)": 5200000, "CO(g)": 240000, "H2O(g)": 240000, "C2H4(g)": 0.0084}, "left_after_its_purge": {"O*": 3.5}}]}, "simulated_window_up_to_400_°C": {"rev-vdW-DF2": "375 to 400 °C", "r²SCAN+rVV10": "400 °C", "optB88-vdW": "350 to 400 °C", "RPBE": "none", "agreement": "The functionals disagree on whether there is one.", "rev-vdW-DF2, if every adsorbate crowds every other": "none", "what the precursor's own deposition leaves of each window if its carbon can also become graphite with no barrier": {"rev-vdW-DF2": "none", "r²SCAN+rVV10": "none", "optB88-vdW": "none"}, "caveat": "Within rev-vdW-DF2's window, a long dose of the precursor by itself favours solid C. It might go on decomposing on that solid, which the model can't show, so a real window may end far lower.", "solids_within_a_cycle": "At 400 °C rev-vdW-DF2 favours solid C after Ru(acac)3, by 0.80 eV an atom. The model keeps such atoms on top, for another dose to remove, so a real film may be less pure, or that solid.", "self-limited growth, without the window's other conditions": {"rev-vdW-DF2": "275 to 400 °C", "r²SCAN+rVV10": "275 to 400 °C", "optB88-vdW": "275 to 400 °C", "RPBE": "none"}}}